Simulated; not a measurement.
{"formula": "Mn3O4", "space_group": "I4_1/amd", "property": "the band gap as a Kohn–Sham gap plus an explicit derivative discontinuity", "method": {"name": "the GLLB-SC potential, starting from the crystal as relaxed in r²SCAN+U (U = 1.7 eV on Mn)", "program": "GPAW 26.7.0", "run_in": "GLLB-SC", "in_general": "Kuisma and colleagues' potential (2010) models exact exchange, and jumps when an electron is added. It runs self-consistently on the ground state's structure, in any antiferromagnetic order, without spin–orbit coupling. Against measured gaps (Tran and Blaha's list, 2017), at measured cells, ours err by 0.35 eV without bias for 29 common s–p semiconductors. They average 0.8 eV too high for 19 wide-gap insulators, and 0.9 too low for four copper(I) compounds. GPAW gives the levels and the discontinuity, and our own scripts find the band edges. Any check in JDFTx uses pseudopotentials from an atomic solver of our own, since it can't read GPAW's files.", "caveats": ["GLLB-SC is erratic for antiferromagnets. In our tests Fe₂O₃'s gap lay 2.8 eV over the measured one, and those of MnO, Cr₂O₃, CoO and NiO 0.3 to 1.3 under."]}, "notes": ["GLLB-SC is erratic for antiferromagnets. In our tests Fe₂O₃'s gap lay 2.8 eV over the measured one, and those of MnO, Cr₂O₃, CoO and NiO 0.3 to 1.3 under. Where a second program found a gap too, that differed from GPAW's by up to 0.9 eV."], "caution": "Some of these results are doubtful; see the notes after them.", "structure": {"origin_choice": 2, "cell": {"a": 5.78, "c": 9.48}, "sites": [["Mn", "4a", 0, 0.75, 0.125], ["Mn", "8d", 0, 0, 0.5], ["O", "16h", 0, 0.0277, 0.258]], "relaxed_in": "r²SCAN+U (U = 1.7 eV on Mn)", "starting_structure": "a measured one from the Crystallography Open Database"}, "values": {"band_gap_in_GLLB-SC_in_eV": 1.36, "excess_of_the_least_direct_gap_over_the_band_gap_in_GLLB-SC_in_eV": 0.06}, "notes_on_the_results": {"notes": ["Band gap in GLLB-SC, by GPAW, on the structure and in the magnetic order that r²SCAN+U gave: 1.36 eV, indirect, from a point near k = (0.33, 0.29, 0.44) to a point near k = (0.52, 0.48, 0.42). At their nearest, the two edges' k-points lie 0.27 Å⁻¹ apart. The least direct gap is 1.41 eV, at a point near k = (0.5, 0.5, 0.4). It began from free atoms with the ground state's moments, so a shell that has a choice of orbitals may have filled others than the ground state's. Here k is in the reciprocal axes of the conventional cell.", "The Kohn–Sham levels lie 0.98 eV apart, and the derivative discontinuity raises the empty ones by 0.38 eV.", "Band gap in r²SCAN+U itself, by our DFT code in the ground state: 1.44 eV, indirect, from a point near k = (0.38, 0.34, 0.49) to a point near k = (0.5, 0.5, 0.36).", "Moments within atomic spheres in GLLB-SC: Mn 4.16 to 4.61 μB (r²SCAN+U has 3.35 to 4.03)."], "on_the_method": {"caveats": ["The least direct gap is 1.41 eV, at a point near k = (0.5, 0.5, 0.4). It began from free atoms with the ground state's moments, so a shell that has a choice of orbitals may have filled others than the ground state's."]}}, "run_times": {"this_calculation": ["GPAW, GLLB-SC ground state and band-edge search (14 atoms, 4×4×4 k-mesh, spin-polarised): 17 min on 16 vCPUs (AMD EPYC)."]}}